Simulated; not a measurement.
{"formula": "La3Cu2Sn2", "space_group": "Immm", "property": "electric field gradients and quadrupole couplings", "method": {"name": "r²SCAN", "program": "dft", "known_error": "In our tests on 74 crystals, none a known magnet or with a U, 83 quadrupole couplings lay typically 10% from the measured ones, but small ones can be far off, and in four salts with nearly degenerate d orbitals Fe's Mössbauer splittings were mostly 1.6 to 3 times too large."}, "notes": ["The gradients are for atoms at rest. Vzz is the tensor's principal value of largest size. A coupling is the size of eQVzz/h, for the isotope's tabulated quadrupole moment Q (Stone, IAEA, INDC(NDS)-0833, 2021). A site's number counts its element's sites in the structure's order.", "Spin–orbit coupling is left out, which can move the gradients at and beside Sn. In our tests it moved some heavy elements' by next to nothing, and Bi's in Bi₂Se₃ by over half.", "The gradients are those of the magnetic state, whose order, uneven filling of the orbitals or slight distortion can give a site a gradient or an asymmetry that the structure's symmetry forbids. Where it makes a site's atoms differ, the largest is given. An NQR line leaves out the hyperfine field of that order, which would split it."], "caution": "Some of these results are doubtful; see the notes after them.", "values": {"sites": {"La1": {"Vzz_1e21_V_per_m2": 4.76, "asymmetry": 0.07, "isotope": "139La", "quadrupole_coupling_size_MHz": 23.7, "highest_NQR_line_MHz": 5.08}, "La2": {"Vzz_1e21_V_per_m2": 8.61, "asymmetry": 0.16, "isotope": "139La", "quadrupole_coupling_size_MHz": 42.9, "highest_NQR_line_MHz": 9.17}, "Cu": {"Vzz_1e21_V_per_m2": 7.29, "asymmetry": 0.13, "Vzz_axis": "along a", "isotope": "63Cu", "quadrupole_coupling_size_MHz": 38.8, "highest_NQR_line_MHz": 19.4}, "Sn": {"Vzz_1e21_V_per_m2": -4.85, "asymmetry": 0.47}}}, "structure": {"cell": {"a": 4.463, "b": 4.538, "c": 19.081}, "sites": [["La", "2a", 0, 0, 0], ["La", "4j", 0.5, 0, 0.3185], ["Cu", "4i", 0, 0, 0.4371], ["Sn", "4j", 0.5, 0, 0.1379]], "relaxed_in": "r²SCAN", "starting_structure": "a calculated one from the Alexandria database"}, "ground_state": {"method": "r²SCAN", "program": "dft", "energy_above_hull_meV_per_atom": 58, "magnetic_order": "ferromagnetic", "kind_of_order_is_decided_in_this_method": false}, "notes_on_the_results": {"notes": ["By Löwdin's projections, Cu's d orbitals hold 9.74 electrons, and dxy + dx²−y² − (dxz + dyz)/2 − dz² is 0.00, with z along the axis of Vzz. These counts move charge from anions to cations, so they compare only between sites with like neighbours, and to about 0.03 electron. A positive imbalance makes Vzz more positive, but uneven p orbitals, which aren't counted, often outweigh it.", "At La1, La2 and Sn, a coarser mesh of k-points may change the gradient by up to a quarter, or by 0.04 × 10²¹ V/m² where it is small.", "The remaining notes are on the crystal's structure and ground state.", "DFT often gives a metal weak moments that the real one lacks, so this one's may not be real."]}, "run_times": {"this_property": ["r²SCAN single point with electric field gradients, 2 runs (7 atoms, spin-polarised): 63 s (1,125 k-points) and 84 s (1,944 k-points) on 16 vCPUs (AMD EPYC).", "r²SCAN single point (7 atoms, 512 k-points, spin-polarised): 37 s on 16 vCPUs (AMD EPYC).", "Together these used 49 vCPU-minutes."]}}